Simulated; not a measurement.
{"formula": "C8H4N4O2Pb", "space_group": "C222_1", "property": "electric field gradients and quadrupole couplings", "method": {"name": "r²SCAN+rVV10", "program": "dft", "known_error": "In our tests on 74 crystals, 83 quadrupole couplings of various elements lay typically 10% from the measured ones, and within 25% four times in five, though small ones can be far off."}, "notes": ["The gradients are for atoms at rest. Vzz is the tensor's principal value of largest size. A coupling is the size of eQVzz/h, for the isotope's tabulated quadrupole moment Q (Stone, IAEA, INDC(NDS)-0833, 2021). A site's number counts its element's sites in the structure's order.", "Spin–orbit coupling is left out, which can move the gradients at and beside Pb. In our tests it moved some heavy elements' by next to nothing, and Bi's in Bi₂Se₃ by over half.", "We haven't compared a gradient at Pb with measurement, so the known error doesn't cover it.", "Our tests had no ²H, and no ¹⁴N in a molecule. Where water or a CH₃, NH₃ or NH₄ group turns, a measured coupling is an average, and can be far smaller.", "The remaining notes are on the crystal's structure and ground state.", "The gap in r²SCAN+rVV10 is typically 20 to 30% too narrow, by our tests."], "caution": "Some of these results are doubtful; see the notes after them.", "values": {"sites": {"Pb": {"Vzz_1e21_V_per_m2": 25.4, "asymmetry": 0.65}, "C1": {"Vzz_1e21_V_per_m2": 1.48, "asymmetry": 0.99}, "C2": {"Vzz_1e21_V_per_m2": 2.57, "asymmetry": 0.54}, "C3": {"Vzz_1e21_V_per_m2": 2.31, "asymmetry": 0.55}, "C4": {"Vzz_1e21_V_per_m2": 3.84, "asymmetry": 0.46}, "C5": {"Vzz_1e21_V_per_m2": 3.07, "asymmetry": 0.16}, "C6": {"Vzz_1e21_V_per_m2": 3.25, "asymmetry": 0.11}, "O": {"Vzz_1e21_V_per_m2": 9.75, "asymmetry": 0.92, "isotope": "17O", "quadrupole_coupling_size_MHz": 6.04, "highest_NQR_line_MHz": 1.62}, "N1": {"Vzz_1e21_V_per_m2": -9.16, "asymmetry": 0.48, "Vzz_axis": "at 51° to its shortest bond (to N)", "isotope": "14N", "quadrupole_coupling_size_MHz": 4.53, "highest_NQR_line_MHz": 3.95}, "N2": {"Vzz_1e21_V_per_m2": -6.3, "asymmetry": 0.81, "Vzz_axis": "at 41° to its shortest bond (to C)", "isotope": "14N", "quadrupole_coupling_size_MHz": 3.11, "highest_NQR_line_MHz": 2.96}, "H1": {"Vzz_1e21_V_per_m2": 2.77, "asymmetry": 0.07, "isotope": "2H", "quadrupole_coupling_size_MHz": 0.191, "highest_NQR_line_MHz": 0.147}, "H2": {"Vzz_1e21_V_per_m2": 2.86, "asymmetry": 0.05, "isotope": "2H", "quadrupole_coupling_size_MHz": 0.198, "highest_NQR_line_MHz": 0.151}}}, "structure": {"cell": {"a": 7.006, "b": 17.06, "c": 7.329}, "sites": [["Pb", "4b", 0, 0.0617, 0.25], ["C", "4b", 0, 0.56, 0.25], ["C", "4b", 0, 0.6455, 0.25], ["C", "4b", 0, 0.8087, 0.25], ["C", "4b", 0, 0.8954, 0.25], ["C", "8c", 0.1072, 0.3134, 0.6201], ["C", "8c", 0.1064, 0.2322, 0.62], ["O", "8c", 0.0164, 0.0672, 0.6018], ["N", "8c", 0.092, 0.4407, 0.2617], ["N", "8c", 0.1544, 0.485, 0.7287], ["H", "8c", 0.1837, 0.3456, 0.5154], ["H", "8c", 0.1905, 0.1999, 0.5209]], "relaxed_in": "r²SCAN+rVV10", "starting_structure": "a measured one from the Crystallography Open Database"}, "ground_state": {"method": "r²SCAN+rVV10", "program": "dft", "energy_above_hull_meV_per_atom": 242, "magnetic_order": "none"}, "notes_on_the_results": {"notes": ["By Löwdin's projections, N1's p orbital along the axis of Vzz holds 1.48 electrons, and the two across it 1.06 each on average; N2's p orbital along the axis of Vzz holds 1.46 electrons, and the two across it 1.17 each on average. These counts move charge from anions to cations, so they compare only between sites with like neighbours, and to about 0.03 electron. In our tests such counts followed large changes of a gradient, but not always those of about 10%.", "Where the asymmetry is near 1, Vzz's sign and axis say little.", "The remaining notes are on the crystal's structure and ground state.", "Its volume ends 5% smaller than in the measured structure from which it began."]}, "run_times": {"this_property": ["r²SCAN+rVV10 single point with electric field gradients (38 atoms, 96 k-points): 19 s on 16 vCPUs (AMD EPYC).", "r²SCAN+rVV10 single point (38 atoms, 96 k-points): 25 s on 16 vCPUs (AMD EPYC).", "Together these used 12 vCPU-minutes."]}}